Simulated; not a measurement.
{"material": "amorphous SiO₂/largely crystalline HfO₂ with an oxide layer of 50% Ba and 50% Bi", "family": "dipole layers between amorphous silica and largely crystalline hafnia", "design": {"dopant": "Ba", "codopant": "Bi", "share": 50}, "added_cations_1e14_per_cm2": {"Ba": 3.63, "Bi": 3.63}, "method": "Learned potentials made this structure. NEP89 quenched the two films, and PET-MAD relaxed them, and then, with every mass set to 25 u, melted the middle of the stack at 5000 K, held it at 3200 K for 4.5 ps, cooled it to 1400 K in 9 ps and then to 100 K, and relaxed it. r²SCAN at 500 eV (PAW, Γ point, dipole correction) then relaxed it for up to 12 steps, towards 0.12 eV/Å. Atoms tagged 0 stayed where the potentials put them, and those tagged 2 moved as one body. The undoped stacks' and crystalline oxides' values were calculated beforehand in the DFT code, with the same PAW files. A threshold shift is the vacuum step of a blank, which is the same stack with a layer of HfO₂, less this stack's.", "check_against_measurements": "This method missed its check: for six elements, differences between mean shifts were 0.32 V off, where 0.25 was allowed and predicting no change gives 0.44. That supports a large change's direction, and not its size. The other quantities are unchecked. No measured shift was compared for Ba. No measured shift was compared for Bi.", "limits": "There is no silicon channel, gate metal or fixed charge, and the layer was put at the interface by hand. The potentials have no explicit long-range electrostatics. PET-MAD's energies favour large dipoles more than r²SCAN's do, so it probably exaggerates differences between layers. The slab's free faces can set its gap. The melt's height is fixed by an assumed volume for each oxide, which the added thickness mostly repeats.", "note": "This is one small glass. Its step scatters from glass to glass by 0.6 to 1.2 V, depending on the layer, so only the mean of many is a prediction. A state's shares are as the DFT code divides it among the atoms, and another division would give other shares.", "zero_of_the_shifts": "The blank only adds HfO₂ to HfO₂, which should shift nothing, yet its vacuum step lies 0.26 ± 0.05 V from that of the stack with no layer, for an unknown cause. So the zero of these shifts is unsure by about that much, and those from the blank were mostly more negative than the measured ones.", "threshold_shift_of_all_cells_V": {"mean": -1.156, "standard_error": 0.077, "cells": 127, "mean_from_the_stack_with_no_layer": -0.893}, "r2SCAN": {"vacuum_step_hafnia_less_silica_eV": -1.683, "slab_gap_eV": 3.616, "highest_filled_state_shares": {"O": 0.91, "Si": 0.04, "Hf": 0.0, "Ba": 0.01, "Bi": 0.04}, "lowest_empty_state_shares": {"O": 0.41, "Si": 0.0, "Hf": 0.52, "Ba": 0.0, "Bi": 0.06}, "threshold_shift_V": 0.717, "largest_force_left_eV_per_angstrom": 0.098, "dopants": {"Ba": {"effective_coordination_number": 5.76, "oxygen_bond_angstrom": 2.751, "share_of_its_oxygens_on_Si": 0.65, "share_of_its_oxygens_on_Hf": 0.4}, "Bi": {"effective_coordination_number": 3.69, "oxygen_bond_angstrom": 2.176, "share_of_its_oxygens_on_Si": 0.67, "share_of_its_oxygens_on_Hf": 0.17}}, "Si_O_Si_bridges": 40, "oxygens_on_one_Si": 16, "O_O_bonds": 0}, "HSE06_on_that_structure": {"vacuum_step_hafnia_less_silica_eV": -1.807, "slab_gap_eV": 4.531}, "structure_from_the_learned_potentials": {"cell_angstrom": [10.5, 10.5, 30.0], "elements": "O Si Si Si O O O Si O O O O O O O Si O O Si Si O O Si O O Si O O Si O Si O Si O Si O O O Si O O O O O Si Si O O O Si O O O O Si O O Si O O O O O Si O Si O Si Si Si O O O O Hf O O O Hf Hf O Hf O Hf Hf O O Hf O O O O Hf O O O O Hf Hf O O O Hf O O Hf O O O O Hf O Hf Hf O O Hf Hf Hf O O O O O O O O O Hf O O Hf Hf Hf Hf O O O O Hf O O O O Ba Bi O Ba Bi O O O O O Bi Bi Ba O O Ba O O", "tags": "000101011001010100111011011100010111100000010000100101010111101011000101121212111112222212121112122222221121222112121211212212111121221211222111111111111111111111", "positions_angstrom": [[7.743, 0.365, 5.734], [9.655, 6.299, 8.352], [7.18, 1.645, 6.609], [8.815, 7.199, 11.356], [1.966, 5.513, 5.936], [2.702, 3.867, 9.9], [10.245, 7.582, 7.567], [2.62, 9.551, 10.461], [3.846, 10.386, 10.952], [6.762, 8.245, 5.539], [7.498, 1.3, 8.187], [1.216, 10.169, 11.045], [8.402, 5.485, 7.702], [2.648, 7.98, 10.998], [0.429, 5.288, 8.274], [2.722, 9.43, 16.208], [3.124, 0.401, 6.96], [3.268, 7.054, 7.698], [8.163, 9.192, 17.136], [2.02, 3.484, 11.332], [5.945, 6.387, 13.995], [9.973, 4.476, 5.982], [6.353, 7.568, 12.947], [7.281, 6.919, 11.727], [5.882, 6.712, 7.527], [10.2, 4.738, 12.828], [9.134, 8.807, 11.577], [7.189, 10.088, 10.318], [1.796, 0.036, 7.83], [5.55, 1.588, 6.409], [4.544, 6.226, 8.285], [4.022, 9.216, 15.317], [3.195, 3.532, 8.376], [9.23, 6.74, 9.857], [8.598, 2.074, 13.469], [9.514, 0.64, 10.256], [9.133, 3.493, 12.765], [1.057, 1.199, 8.724], [6.973, 10.341, 8.736], [4.412, 6.795, 5.4], [4.245, 4.676, 7.902], [9.366, 8.758, 5.548], [4.045, 2.17, 8.485], [6.874, 8.913, 13.572], [7.913, 9.271, 6.128], [8.308, 4.665, 6.305], [7.144, 5.593, 5.501], [2.264, 9.379, 8.875], [3.055, 3.152, 12.531], [2.872, 6.86, 6.12], [5.365, 10.351, 8.378], [4.713, 6.568, 9.839], [7.734, 9.245, 7.777], [3.49, 5.857, 12.069], [6.051, 6.814, 5.915], [0.975, 2.255, 11.122], [7.751, 3.126, 6.279], [8.539, 10.299, 11.226], [4.518, 3.264, 15.308], [2.512, 8.058, 17.134], [0.266, 4.94, 14.338], [1.903, 3.441, 7.364], [9.658, 6.277, 12.44], [0.908, 4.65, 6.842], [0.949, 4.64, 11.804], [3.998, 7.077, 11.185], [0.64, 10.018, 6.859], [0.274, 8.526, 6.368], [4.538, 0.976, 7.527], [0.591, 0.962, 10.277], [1.712, 7.989, 5.73], [7.217, 2.411, 14.25], [7.183, 4.116, 17.055], [2.191, 5.826, 22.779], [9.856, 2.33, 20.452], [10.164, 2.331, 22.572], [4.983, 7.984, 12.093], [2.192, 9.327, 22.782], [4.592, 2.383, 20.429], [4.562, 5.832, 20.43], [6.044, 0.637, 20.947], [9.864, 5.815, 20.483], [7.476, 0.164, 17.148], [3.657, 9.325, 24.179], [6.322, 0.582, 23.077], [7.437, 2.334, 22.78], [4.909, 5.832, 22.595], [6.322, 7.58, 23.078], [8.443, 2.339, 18.917], [4.952, 0.579, 24.552], [0.822, 7.553, 20.891], [7.768, 4.082, 24.596], [10.033, 9.31, 20.46], [5.995, 4.07, 20.849], [0.658, 2.278, 18.903], [7.434, 9.332, 22.782], [3.185, 5.786, 18.835], [3.657, 2.325, 24.179], [8.914, 2.331, 24.16], [10.206, 7.581, 24.527], [7.766, 0.583, 24.595], [10.163, 5.83, 22.572], [3.656, 5.826, 24.177], [4.909, 9.331, 22.596], [3.551, 0.426, 20.346], [1.987, 0.757, 19.096], [2.509, 7.575, 24.596], [0.578, 5.951, 18.841], [2.509, 4.076, 24.595], [4.953, 7.577, 24.553], [1.077, 0.576, 23.06], [5.949, 2.267, 18.921], [1.937, 7.467, 19.007], [1.077, 4.076, 23.057], [3.198, 5.401, 14.658], [2.509, 0.575, 24.6], [7.264, 4.057, 19.174], [8.914, 5.83, 24.16], [1.988, 4.093, 19.053], [3.2, 2.45, 18.882], [10.208, 4.077, 24.528], [8.771, 7.609, 20.707], [10.205, 0.58, 24.528], [4.953, 4.079, 24.554], [6.002, 7.537, 20.977], [4.91, 2.332, 22.596], [8.788, 0.493, 20.604], [8.706, 9.197, 18.741], [4.805, 9.353, 20.568], [3.535, 7.818, 20.235], [2.192, 2.324, 22.782], [7.278, 7.499, 19.312], [1.077, 7.577, 23.058], [8.913, 9.33, 24.16], [7.292, 0.638, 19.222], [7.436, 5.831, 22.78], [0.989, 9.365, 19.007], [8.445, 5.801, 18.926], [7.767, 7.58, 24.594], [6.322, 4.081, 23.078], [10.162, 9.33, 22.572], [2.576, 0.214, 17.224], [0.808, 0.6, 20.915], [8.736, 4.074, 20.693], [9.417, 5.515, 16.529], [10.495, 0.4, 16.033], [3.486, 4.114, 20.686], [5.113, 0.138, 13.053], [2.218, 3.61, 15.186], [1.441, 9.642, 15.15], [7.353, 7.786, 17.164], [9.807, 1.503, 14.392], [8.188, 0.855, 12.421], [0.773, 4.11, 20.809], [6.233, 2.414, 16.205], [4.718, 4.546, 13.287], [4.938, 6.82, 16.357], [1.552, 4.232, 17.06], [9.377, 9.109, 16.078], [1.686, 7.322, 13.508], [6.099, 9.307, 19.077], [5.924, 5.904, 18.956]]}, "structure_after_r2SCAN": {"cell_angstrom": [10.5, 10.5, 30.0], "elements": "O Si Si Si O O O Si O O O O O O O Si O O Si Si O O Si O O Si O O Si O Si O Si O Si O O O Si O O O O O Si Si O O O Si O O O O Si O O Si O O O O O Si O Si O Si Si Si O O O O Hf O O O Hf Hf O Hf O Hf Hf O O Hf O O O O Hf O O O O Hf Hf O O O Hf O O Hf O O O O Hf O Hf Hf O O Hf Hf Hf O O O O O O O O O Hf O O Hf Hf Hf Hf O O O O Hf O O O O Ba Bi O Ba Bi O O O O O Bi Bi Ba O O Ba O O", "tags": "000101011001010100111011011100010111100000010000100101010111101011000101121212111112222212121112122222221121222112121211212212111121221211222111111111111111111111", "positions_angstrom": [[7.743, 0.365, 5.734], [9.655, 6.299, 8.352], [7.18, 1.645, 6.609], [8.755, 7.148, 11.342], [1.966, 5.513, 5.936], [2.668, 3.862, 9.879], [10.245, 7.582, 7.567], [2.652, 9.544, 10.456], [3.929, 10.307, 10.932], [6.762, 8.245, 5.539], [7.498, 1.3, 8.187], [1.293, 10.232, 11.07], [8.402, 5.485, 7.702], [2.638, 7.97, 10.983], [0.429, 5.288, 8.274], [2.589, 9.316, 16.01], [3.124, 0.401, 6.96], [3.268, 7.054, 7.698], [7.989, 9.092, 16.888], [1.894, 3.498, 11.255], [5.944, 6.145, 13.917], [9.973, 4.476, 5.982], [6.321, 7.403, 12.957], [7.211, 6.87, 11.655], [5.882, 6.712, 7.527], [10.118, 4.687, 12.732], [9.11, 8.738, 11.585], [7.18, 10.03, 10.304], [1.796, 0.036, 7.83], [5.55, 1.588, 6.409], [4.544, 6.226, 8.285], [3.878, 9.046, 15.12], [3.195, 3.532, 8.376], [9.232, 6.706, 9.862], [8.586, 2.031, 13.365], [9.526, 0.51, 10.193], [9.076, 3.434, 12.62], [1.057, 1.199, 8.724], [6.973, 10.341, 8.736], [4.412, 6.795, 5.4], [4.245, 4.676, 7.902], [9.366, 8.758, 5.548], [4.045, 2.17, 8.485], [6.862, 8.697, 13.667], [7.913, 9.271, 6.128], [8.308, 4.665, 6.305], [7.144, 5.593, 5.501], [2.264, 9.379, 8.875], [2.864, 3.123, 12.483], [2.872, 6.86, 6.12], [5.365, 10.351, 8.378], [4.725, 6.583, 9.83], [7.734, 9.245, 7.777], [3.421, 5.785, 11.972], [6.051, 6.814, 5.915], [0.814, 2.301, 11.047], [7.751, 3.126, 6.279], [8.543, 10.218, 11.185], [4.436, 3.022, 15.002], [2.325, 7.944, 16.91], [0.216, 4.805, 14.236], [1.903, 3.441, 7.364], [9.546, 6.228, 12.462], [0.908, 4.65, 6.842], [0.848, 4.694, 11.678], [3.969, 7.041, 11.168], [0.64, 10.018, 6.859], [0.274, 8.526, 6.368], [4.538, 0.976, 7.527], [0.574, 0.942, 10.256], [1.712, 7.989, 5.73], [7.2, 2.364, 14.125], [7.001, 4.1, 16.839], [1.992, 5.774, 22.542], [9.684, 2.269, 20.203], [9.965, 2.279, 22.335], [4.934, 7.88, 12.162], [1.993, 9.275, 22.545], [4.422, 2.322, 20.195], [4.385, 5.776, 20.203], [5.874, 0.576, 20.711], [9.692, 5.757, 20.241], [7.332, 0.076, 16.908], [3.458, 9.273, 23.942], [6.123, 0.53, 22.84], [7.238, 2.282, 22.543], [4.71, 5.78, 22.358], [6.123, 7.528, 22.841], [8.275, 2.279, 18.67], [4.753, 0.527, 24.315], [0.644, 7.497, 20.658], [7.569, 4.03, 24.359], [9.854, 9.247, 20.213], [5.819, 4.022, 20.621], [0.494, 2.207, 18.667], [7.235, 9.28, 22.545], [3.014, 5.733, 18.635], [3.458, 2.273, 23.942], [8.715, 2.279, 23.923], [10.008, 7.529, 24.29], [7.567, 0.531, 24.358], [9.964, 5.778, 22.335], [3.457, 5.774, 23.94], [4.71, 9.279, 22.359], [3.38, 0.366, 20.125], [1.833, 0.689, 18.874], [2.31, 7.523, 24.358], [0.398, 5.902, 18.6], [2.31, 4.024, 24.358], [4.754, 7.525, 24.315], [0.879, 0.524, 22.823], [5.783, 2.212, 18.694], [1.76, 7.4, 18.786], [0.878, 4.024, 22.82], [3.143, 5.23, 14.528], [2.31, 0.523, 24.363], [7.096, 4.008, 18.943], [8.715, 5.778, 23.923], [1.823, 4.028, 18.82], [3.037, 2.379, 18.658], [10.009, 4.025, 24.291], [8.592, 7.556, 20.488], [10.006, 0.528, 24.291], [4.754, 4.027, 24.316], [5.826, 7.49, 20.747], [4.711, 2.28, 22.359], [8.61, 0.422, 20.346], [8.544, 9.095, 18.492], [4.632, 9.296, 20.331], [3.362, 7.774, 20.004], [1.993, 2.272, 22.544], [7.108, 7.44, 19.089], [0.878, 7.525, 22.82], [8.714, 9.278, 23.923], [7.118, 0.581, 18.978], [7.237, 5.779, 22.543], [0.81, 9.307, 18.767], [8.274, 5.75, 18.701], [7.568, 7.528, 24.357], [6.123, 4.029, 22.841], [9.964, 9.278, 22.335], [2.491, 0.094, 17.035], [0.63, 0.544, 20.679], [8.562, 4.012, 20.452], [9.187, 5.624, 16.259], [10.367, 0.262, 15.893], [3.317, 4.05, 20.459], [5.165, -0.007, 13.062], [2.091, 3.461, 15.006], [1.305, 9.544, 14.968], [7.173, 7.692, 16.944], [9.801, 1.516, 14.306], [8.197, 0.769, 12.375], [0.588, 4.055, 20.58], [6.141, 2.343, 16.01], [4.638, 4.382, 13.127], [4.756, 6.647, 16.209], [1.466, 4.179, 16.862], [9.223, 8.978, 15.853], [1.638, 7.192, 13.412], [5.927, 9.251, 18.839], [5.75, 5.847, 18.737]]}, "run_times": ["melt and quench of 2 cells with the learned potential PET-MAD, 64 runs (162 atoms): 2,281 to 5,493 s each on 4 vCPUs (AMD EPYC, Intel Xeon).", "r²SCAN relaxation, 128 runs (162 atoms): 98 to 1,058 s each on 16 vCPUs (AMD EPYC, Intel Xeon).", "HSE06 single point, 4 runs (162 atoms): 398 to 1,083 s each on 16 vCPUs (AMD EPYC, Intel Xeon)."]}